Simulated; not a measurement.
{"series": "A radical breaks one of a surface atom's bonds (the etchant: H; the surface: Si(100)-(2×1), with one X on each dimer atom; the site: 1; the bond: to *Si (a back bond); the atom's end groups: X; the atom's bonds to the solid: 3; the atom that the radical attacks: the reacting one)", "what_changes": "the halogen X", "about": "These values are gathered from the members' own records, and the series may have further members that aren't given here. A pair of members is compared in the methods that have both. The methods disagree on it if two put it in opposite orders, each by more than any stated margin, and it's otherwise too close to tell if one is within that margin. Signs are counted likewise. A percentage is null where the mean size is within the margin. Agreement between methods doesn't show that they're right.", "quantities": [{"quantity": "the barrier from the lowest earlier minimum on the surface to the saddle, in eV", "methods_and_checks": ["Plane-wave PAW DFT on slabs in the DFT code, with no zero-point terms. A learned potential proposed the structures, r²SCAN+rVV10 converged them, and any other method is a single point on those. For five abstractions of H from silanes and germane by H or Br atoms in the gas, whose measured activation energies are 0.03 to 0.22 eV, r²SCAN+rVV10 and HSE06-D3(BJ) gave no barrier, and CCSD(T) on r²SCAN+rVV10's paths was 67% too low, so all missed our mark. The highest step of one atom's removal didn't predict the measured activation energies of eight whole etches of Si and SiO₂, and missed our mark. Three of those, all by halogens or their atoms, had a stage for which no path to a stable product was found, and the other five were off by 0.8 eV on average (about 80%). RPBE has no dispersion term, so can put a state that dispersion binds, as it does a large adsorbed molecule, far too high. The methods' agreement is therefore also counted without it. A value “on a cluster” is a hybrid's on the slab, corrected to the named method on a cluster that is cut from it, and so isn't independent of that hybrid's."], "members": [{"member": "F", "note": "A path with no barrier was found. A search for the etchant's first reaction there has a record of its own. Its path was found by leading the etchant in along one line, and a free one may react elsewhere first."}, {"member": "Cl", "note": "Its own record lists a doubt. Its saddle is very loose, or another motion's. A search for the etchant's first reaction there has a record of its own.", "r²SCAN+rVV10": 0.0, "CCSD(T) on a cluster": 0.03, "HSE06-D3(BJ)": 0.03, "rev-vdW-DF2": 0.01, "RPBE": 0.08, "ωB97M-V on a cluster": 0.04}, {"member": "Br", "note": "Its own record lists a doubt. Its saddle is very loose, or another motion's. Its path was found by leading the etchant in along one line, and a free one may react elsewhere first.", "r²SCAN+rVV10": 0.03, "CCSD(T) on a cluster": 0.07, "HSE06-D3(BJ)": 0.06, "rev-vdW-DF2": 0.03, "RPBE": 0.14, "ωB97M-V on a cluster": 0.08}], "agreement": {"margin": 0.03, "all methods but CCSD(T) on a cluster and RPBE and ωB97M-V on a cluster": {"on_each_member's_sign": {"agree": 0, "disagree": 0, "too_close_to_tell": 2}, "on_each_pair's_order": {"agree": 0, "disagree": 0, "too_close_to_tell": 1}}, "all methods": {"on_each_member's_sign": {"agree": 0, "disagree": 0, "too_close_to_tell": 2}, "on_each_pair's_order": {"agree": 0, "disagree": 0, "too_close_to_tell": 1}}, "HSE06-D3(BJ) against r²SCAN+rVV10": {"on_each_member's_sign": {"agree": 0, "disagree": 0, "too_close_to_tell": 2}, "on_each_pair's_order": {"agree": 0, "disagree": 0, "too_close_to_tell": 1}, "mean_difference": 0.03, "mean_absolute_difference_as_percent_of_the_mean_size": null, "mean_absolute_difference_in_changes_between_members_as_percent_of_their_mean_size": null}, "rev-vdW-DF2 against r²SCAN+rVV10": {"on_each_member's_sign": {"agree": 0, "disagree": 0, "too_close_to_tell": 2}, "on_each_pair's_order": {"agree": 0, "disagree": 0, "too_close_to_tell": 1}, "mean_difference": 0.005, "mean_absolute_difference_as_percent_of_the_mean_size": null, "mean_absolute_difference_in_changes_between_members_as_percent_of_their_mean_size": null}, "CCSD(T) on a cluster against r²SCAN+rVV10": {"on_each_member's_sign": {"agree": 0, "disagree": 0, "too_close_to_tell": 2}, "on_each_pair's_order": {"agree": 0, "disagree": 0, "too_close_to_tell": 1}, "mean_difference": 0.035, "mean_absolute_difference_as_percent_of_the_mean_size": null, "mean_absolute_difference_in_changes_between_members_as_percent_of_their_mean_size": null}, "RPBE against r²SCAN+rVV10": {"on_each_member's_sign": {"agree": 0, "disagree": 0, "too_close_to_tell": 2}, "on_each_pair's_order": {"agree": 0, "disagree": 0, "too_close_to_tell": 1}, "mean_difference": 0.095, "mean_absolute_difference_as_percent_of_the_mean_size": null, "mean_absolute_difference_in_changes_between_members_as_percent_of_their_mean_size": null}, "ωB97M-V on a cluster against r²SCAN+rVV10": {"on_each_member's_sign": {"agree": 0, "disagree": 0, "too_close_to_tell": 2}, "on_each_pair's_order": {"agree": 0, "disagree": 0, "too_close_to_tell": 1}, "mean_difference": 0.045, "mean_absolute_difference_as_percent_of_the_mean_size": null, "mean_absolute_difference_in_changes_between_members_as_percent_of_their_mean_size": null}}}, {"quantity": "the largest rise on the whole way from the reactants to the products, any desorption included, in eV", "methods_and_checks": ["Plane-wave PAW DFT on slabs in the DFT code, with no zero-point terms. A learned potential proposed the structures, r²SCAN+rVV10 converged them, and any other method is a single point on those. For five abstractions of H from silanes and germane by H or Br atoms in the gas, whose measured activation energies are 0.03 to 0.22 eV, r²SCAN+rVV10 and HSE06-D3(BJ) gave no barrier, and CCSD(T) on r²SCAN+rVV10's paths was 67% too low, so all missed our mark. The highest step of one atom's removal didn't predict the measured activation energies of eight whole etches of Si and SiO₂, and missed our mark. Three of those, all by halogens or their atoms, had a stage for which no path to a stable product was found, and the other five were off by 0.8 eV on average (about 80%). RPBE has no dispersion term, so can put a state that dispersion binds, as it does a large adsorbed molecule, far too high. The methods' agreement is therefore also counted without it. A value “on a cluster” is a hybrid's on the slab, corrected to the named method on a cluster that is cut from it, and so isn't independent of that hybrid's."], "members": [{"member": "F", "note": "No saddle was found. Its own record lists a doubt. A search for the etchant's first reaction there has a record of its own. Its path was found by leading the etchant in along one line, and a free one may react elsewhere first.", "r²SCAN+rVV10": 0.0}, {"member": "Cl", "note": "Its own record lists a doubt. Its saddle is very loose, or another motion's. A search for the etchant's first reaction there has a record of its own.", "r²SCAN+rVV10": 0.0, "CCSD(T) on a cluster": 0.03, "HSE06-D3(BJ)": 0.03, "rev-vdW-DF2": 0.01, "RPBE": 0.15, "ωB97M-V on a cluster": 0.05}, {"member": "Br", "note": "Its own record lists a doubt. Its saddle is very loose, or another motion's. Its path was found by leading the etchant in along one line, and a free one may react elsewhere first.", "r²SCAN+rVV10": 0.03, "CCSD(T) on a cluster": 0.07, "HSE06-D3(BJ)": 0.06, "rev-vdW-DF2": 0.03, "RPBE": 0.22, "ωB97M-V on a cluster": 0.08}], "agreement": {"margin": 0.03, "all methods but CCSD(T) on a cluster and RPBE and ωB97M-V on a cluster": {"on_each_member's_sign": {"agree": 0, "disagree": 0, "too_close_to_tell": 2}, "on_each_pair's_order": {"agree": 0, "disagree": 0, "too_close_to_tell": 1}}, "all methods": {"on_each_member's_sign": {"agree": 0, "disagree": 0, "too_close_to_tell": 2}, "on_each_pair's_order": {"agree": 0, "disagree": 0, "too_close_to_tell": 1}}, "HSE06-D3(BJ) against r²SCAN+rVV10": {"on_each_member's_sign": {"agree": 0, "disagree": 0, "too_close_to_tell": 2}, "on_each_pair's_order": {"agree": 0, "disagree": 0, "too_close_to_tell": 1}, "mean_difference": 0.03, "mean_absolute_difference_as_percent_of_the_mean_size": null, "mean_absolute_difference_in_changes_between_members_as_percent_of_their_mean_size": null}, "rev-vdW-DF2 against r²SCAN+rVV10": {"on_each_member's_sign": {"agree": 0, "disagree": 0, "too_close_to_tell": 2}, "on_each_pair's_order": {"agree": 0, "disagree": 0, "too_close_to_tell": 1}, "mean_difference": 0.005, "mean_absolute_difference_as_percent_of_the_mean_size": null, "mean_absolute_difference_in_changes_between_members_as_percent_of_their_mean_size": null}, "CCSD(T) on a cluster against r²SCAN+rVV10": {"on_each_member's_sign": {"agree": 0, "disagree": 0, "too_close_to_tell": 2}, "on_each_pair's_order": {"agree": 0, "disagree": 0, "too_close_to_tell": 1}, "mean_difference": 0.035, "mean_absolute_difference_as_percent_of_the_mean_size": null, "mean_absolute_difference_in_changes_between_members_as_percent_of_their_mean_size": null}, "RPBE against r²SCAN+rVV10": {"on_each_member's_sign": {"agree": 0, "disagree": 0, "too_close_to_tell": 2}, "on_each_pair's_order": {"agree": 0, "disagree": 0, "too_close_to_tell": 1}, "mean_difference": 0.17, "mean_absolute_difference_as_percent_of_the_mean_size": null, "mean_absolute_difference_in_changes_between_members_as_percent_of_their_mean_size": null}, "ωB97M-V on a cluster against r²SCAN+rVV10": {"on_each_member's_sign": {"agree": 0, "disagree": 0, "too_close_to_tell": 2}, "on_each_pair's_order": {"agree": 0, "disagree": 0, "too_close_to_tell": 1}, "mean_difference": 0.05, "mean_absolute_difference_as_percent_of_the_mean_size": null, "mean_absolute_difference_in_changes_between_members_as_percent_of_their_mean_size": null}}}, {"quantity": "the saddle's energy from the gas, in eV", "methods_and_checks": ["Plane-wave PAW DFT on slabs in the DFT code, with no zero-point terms. A learned potential proposed the structures, r²SCAN+rVV10 converged them, and any other method is a single point on those. For five abstractions of H from silanes and germane by H or Br atoms in the gas, whose measured activation energies are 0.03 to 0.22 eV, r²SCAN+rVV10 and HSE06-D3(BJ) gave no barrier, and CCSD(T) on r²SCAN+rVV10's paths was 67% too low, so all missed our mark. The highest step of one atom's removal didn't predict the measured activation energies of eight whole etches of Si and SiO₂, and missed our mark. Three of those, all by halogens or their atoms, had a stage for which no path to a stable product was found, and the other five were off by 0.8 eV on average (about 80%). RPBE has no dispersion term, so can put a state that dispersion binds, as it does a large adsorbed molecule, far too high. The methods' agreement is therefore also counted without it. A value “on a cluster” is a hybrid's on the slab, corrected to the named method on a cluster that is cut from it, and so isn't independent of that hybrid's."], "members": [{"member": "F", "note": "A path with no barrier was found. A search for the etchant's first reaction there has a record of its own. Its path was found by leading the etchant in along one line, and a free one may react elsewhere first."}, {"member": "Cl", "note": "Its own record lists a doubt. Its saddle is very loose, or another motion's. A search for the etchant's first reaction there has a record of its own.", "r²SCAN+rVV10": -0.07, "CCSD(T) on a cluster": 0.01, "HSE06-D3(BJ)": 0.0, "rev-vdW-DF2": -0.06, "RPBE": 0.15, "ωB97M-V on a cluster": 0.05}, {"member": "Br", "note": "Its own record lists a doubt. Its saddle is very loose, or another motion's. Its path was found by leading the etchant in along one line, and a free one may react elsewhere first.", "r²SCAN+rVV10": -0.06, "CCSD(T) on a cluster": 0.04, "HSE06-D3(BJ)": 0.03, "rev-vdW-DF2": -0.05, "RPBE": 0.22, "ωB97M-V on a cluster": 0.08}], "agreement": {"margin": 0.03, "all methods but CCSD(T) on a cluster and RPBE and ωB97M-V on a cluster": {"on_each_member's_sign": {"agree": 0, "disagree": 0, "too_close_to_tell": 2}, "on_each_pair's_order": {"agree": 0, "disagree": 0, "too_close_to_tell": 1}}, "all methods": {"on_each_member's_sign": {"agree": 0, "disagree": 2}, "on_each_pair's_order": {"agree": 0, "disagree": 0, "too_close_to_tell": 1}}, "HSE06-D3(BJ) against r²SCAN+rVV10": {"on_each_member's_sign": {"agree": 0, "disagree": 0, "too_close_to_tell": 2}, "on_each_pair's_order": {"agree": 0, "disagree": 0, "too_close_to_tell": 1}, "mean_difference": 0.08, "mean_absolute_difference_as_percent_of_the_mean_size": 123.1, "mean_absolute_difference_in_changes_between_members_as_percent_of_their_mean_size": null}, "rev-vdW-DF2 against r²SCAN+rVV10": {"on_each_member's_sign": {"agree": 2, "disagree": 0}, "on_each_pair's_order": {"agree": 0, "disagree": 0, "too_close_to_tell": 1}, "mean_difference": 0.01, "mean_absolute_difference_as_percent_of_the_mean_size": 15.4, "mean_absolute_difference_in_changes_between_members_as_percent_of_their_mean_size": null}, "CCSD(T) on a cluster against r²SCAN+rVV10": {"on_each_member's_sign": {"agree": 0, "disagree": 1, "too_close_to_tell": 1}, "on_each_pair's_order": {"agree": 0, "disagree": 0, "too_close_to_tell": 1}, "mean_difference": 0.09, "mean_absolute_difference_as_percent_of_the_mean_size": 138.5, "mean_absolute_difference_in_changes_between_members_as_percent_of_their_mean_size": null}, "RPBE against r²SCAN+rVV10": {"on_each_member's_sign": {"agree": 0, "disagree": 2}, "on_each_pair's_order": {"agree": 0, "disagree": 0, "too_close_to_tell": 1}, "mean_difference": 0.25, "mean_absolute_difference_as_percent_of_the_mean_size": 384.6, "mean_absolute_difference_in_changes_between_members_as_percent_of_their_mean_size": null}, "ωB97M-V on a cluster against r²SCAN+rVV10": {"on_each_member's_sign": {"agree": 0, "disagree": 2}, "on_each_pair's_order": {"agree": 0, "disagree": 0, "too_close_to_tell": 1}, "mean_difference": 0.13, "mean_absolute_difference_as_percent_of_the_mean_size": 200.0, "mean_absolute_difference_in_changes_between_members_as_percent_of_their_mean_size": null}}}, {"quantity": "the reaction energy, in eV", "methods_and_checks": ["Plane-wave PAW DFT on slabs in the DFT code, with no zero-point terms. A learned potential proposed the structures, r²SCAN+rVV10 converged them, and any other method is a single point on those. For five abstractions of H from silanes and germane by H or Br atoms in the gas, whose measured activation energies are 0.03 to 0.22 eV, r²SCAN+rVV10 and HSE06-D3(BJ) gave no barrier, and CCSD(T) on r²SCAN+rVV10's paths was 67% too low, so all missed our mark. The highest step of one atom's removal didn't predict the measured activation energies of eight whole etches of Si and SiO₂, and missed our mark. Three of those, all by halogens or their atoms, had a stage for which no path to a stable product was found, and the other five were off by 0.8 eV on average (about 80%). RPBE has no dispersion term, so can put a state that dispersion binds, as it does a large adsorbed molecule, far too high. The methods' agreement is therefore also counted without it. A value “on a cluster” is a hybrid's on the slab, corrected to the named method on a cluster that is cut from it, and so isn't independent of that hybrid's."], "members": [{"member": "F", "note": "Its own record lists a doubt. A search for the etchant's first reaction there has a record of its own.", "r²SCAN+rVV10": -1.15, "CCSD(T) on a cluster": -1.02, "HSE06-D3(BJ)": -1.03, "rev-vdW-DF2": -1.23, "RPBE": -0.95, "ωB97M-V on a cluster": -1.08}, {"member": "Cl", "note": "Its own record lists a doubt. A search for the etchant's first reaction there has a record of its own.", "r²SCAN+rVV10": -0.9, "CCSD(T) on a cluster": -0.81, "HSE06-D3(BJ)": -0.82, "rev-vdW-DF2": -0.98, "RPBE": -0.6, "ωB97M-V on a cluster": -0.87}, {"member": "Br", "note": "Its own record lists a doubt.", "r²SCAN+rVV10": -0.8, "CCSD(T) on a cluster": -0.71, "HSE06-D3(BJ)": -0.74, "rev-vdW-DF2": -0.89, "RPBE": -0.49, "ωB97M-V on a cluster": -0.78}], "agreement": {"margin": 0.03, "all methods but CCSD(T) on a cluster and RPBE and ωB97M-V on a cluster": {"on_each_member's_sign": {"agree": 3, "disagree": 0}, "on_each_pair's_order": {"agree": 3, "disagree": 0}}, "all methods": {"on_each_member's_sign": {"agree": 3, "disagree": 0}, "on_each_pair's_order": {"agree": 3, "disagree": 0}}, "HSE06-D3(BJ) against r²SCAN+rVV10": {"on_each_member's_sign": {"agree": 3, "disagree": 0}, "on_each_pair's_order": {"agree": 3, "disagree": 0}, "mean_difference": 0.0867, "mean_absolute_difference_as_percent_of_the_mean_size": 9.1, "mean_absolute_difference_in_changes_between_members_as_percent_of_their_mean_size": 17.1}, "rev-vdW-DF2 against r²SCAN+rVV10": {"on_each_member's_sign": {"agree": 3, "disagree": 0}, "on_each_pair's_order": {"agree": 3, "disagree": 0}, "mean_difference": -0.0833, "mean_absolute_difference_as_percent_of_the_mean_size": 8.8, "mean_absolute_difference_in_changes_between_members_as_percent_of_their_mean_size": 2.9}, "CCSD(T) on a cluster against r²SCAN+rVV10": {"on_each_member's_sign": {"agree": 3, "disagree": 0}, "on_each_pair's_order": {"agree": 3, "disagree": 0}, "mean_difference": 0.103, "mean_absolute_difference_as_percent_of_the_mean_size": 10.9, "mean_absolute_difference_in_changes_between_members_as_percent_of_their_mean_size": 11.4}, "RPBE against r²SCAN+rVV10": {"on_each_member's_sign": {"agree": 3, "disagree": 0}, "on_each_pair's_order": {"agree": 3, "disagree": 0}, "mean_difference": 0.27, "mean_absolute_difference_as_percent_of_the_mean_size": 28.4, "mean_absolute_difference_in_changes_between_members_as_percent_of_their_mean_size": 31.4}, "ωB97M-V on a cluster against r²SCAN+rVV10": {"on_each_member's_sign": {"agree": 3, "disagree": 0}, "on_each_pair's_order": {"agree": 3, "disagree": 0}, "mean_difference": 0.04, "mean_absolute_difference_as_percent_of_the_mean_size": 4.2, "mean_absolute_difference_in_changes_between_members_as_percent_of_their_mean_size": 14.3}}}, {"quantity": "the adsorption energy, in eV", "methods_and_checks": ["Plane-wave PAW DFT on slabs in the DFT code, with no zero-point terms. A learned potential proposed the structures, r²SCAN+rVV10 converged them, and any other method is a single point on those. For five abstractions of H from silanes and germane by H or Br atoms in the gas, whose measured activation energies are 0.03 to 0.22 eV, r²SCAN+rVV10 and HSE06-D3(BJ) gave no barrier, and CCSD(T) on r²SCAN+rVV10's paths was 67% too low, so all missed our mark. The highest step of one atom's removal didn't predict the measured activation energies of eight whole etches of Si and SiO₂, and missed our mark. Three of those, all by halogens or their atoms, had a stage for which no path to a stable product was found, and the other five were off by 0.8 eV on average (about 80%). RPBE has no dispersion term, so can put a state that dispersion binds, as it does a large adsorbed molecule, far too high. The methods' agreement is therefore also counted without it. A value “on a cluster” is a hybrid's on the slab, corrected to the named method on a cluster that is cut from it, and so isn't independent of that hybrid's."], "members": [{"member": "Cl", "note": "Its own record lists a doubt. A search for the etchant's first reaction there has a record of its own.", "r²SCAN+rVV10": -0.07, "CCSD(T) on a cluster": -0.02, "HSE06-D3(BJ)": -0.03, "rev-vdW-DF2": -0.07, "RPBE": 0.07, "ωB97M-V on a cluster": 0.0}, {"member": "Br", "note": "Its own record lists a doubt.", "r²SCAN+rVV10": -0.09, "CCSD(T) on a cluster": -0.03, "HSE06-D3(BJ)": -0.03, "rev-vdW-DF2": -0.08, "RPBE": 0.09, "ωB97M-V on a cluster": 0.0}], "agreement": {"margin": 0.03, "all methods but CCSD(T) on a cluster and RPBE and ωB97M-V on a cluster": {"on_each_member's_sign": {"agree": 0, "disagree": 0, "too_close_to_tell": 2}, "on_each_pair's_order": {"agree": 0, "disagree": 0, "too_close_to_tell": 1}}, "all methods": {"on_each_member's_sign": {"agree": 0, "disagree": 2}, "on_each_pair's_order": {"agree": 0, "disagree": 0, "too_close_to_tell": 1}}, "HSE06-D3(BJ) against r²SCAN+rVV10": {"on_each_member's_sign": {"agree": 0, "disagree": 0, "too_close_to_tell": 2}, "on_each_pair's_order": {"agree": 0, "disagree": 0, "too_close_to_tell": 1}, "mean_difference": 0.05, "mean_absolute_difference_as_percent_of_the_mean_size": 62.5, "mean_absolute_difference_in_changes_between_members_as_percent_of_their_mean_size": null}, "rev-vdW-DF2 against r²SCAN+rVV10": {"on_each_member's_sign": {"agree": 2, "disagree": 0}, "on_each_pair's_order": {"agree": 0, "disagree": 0, "too_close_to_tell": 1}, "mean_difference": 0.005, "mean_absolute_difference_as_percent_of_the_mean_size": 6.2, "mean_absolute_difference_in_changes_between_members_as_percent_of_their_mean_size": null}, "CCSD(T) on a cluster against r²SCAN+rVV10": {"on_each_member's_sign": {"agree": 0, "disagree": 0, "too_close_to_tell": 2}, "on_each_pair's_order": {"agree": 0, "disagree": 0, "too_close_to_tell": 1}, "mean_difference": 0.055, "mean_absolute_difference_as_percent_of_the_mean_size": 68.8, "mean_absolute_difference_in_changes_between_members_as_percent_of_their_mean_size": null}, "RPBE against r²SCAN+rVV10": {"on_each_member's_sign": {"agree": 0, "disagree": 2}, "on_each_pair's_order": {"agree": 0, "disagree": 0, "too_close_to_tell": 1}, "mean_difference": 0.16, "mean_absolute_difference_as_percent_of_the_mean_size": 200.0, "mean_absolute_difference_in_changes_between_members_as_percent_of_their_mean_size": null}, "ωB97M-V on a cluster against r²SCAN+rVV10": {"on_each_member's_sign": {"agree": 0, "disagree": 0, "too_close_to_tell": 2}, "on_each_pair's_order": {"agree": 0, "disagree": 0, "too_close_to_tell": 1}, "mean_difference": 0.08, "mean_absolute_difference_as_percent_of_the_mean_size": 100.0, "mean_absolute_difference_in_changes_between_members_as_percent_of_their_mean_size": null}}}]}